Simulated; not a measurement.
{"material": "amorphous SiO₂/largely crystalline HfO₂ with an oxide layer of 75% Eu and 25% Pr", "family": "dipole layers between amorphous silica and largely crystalline hafnia", "design": {"dopant": "Eu", "codopant": "Pr", "share": 25}, "added_cations_1e14_per_cm2": {"Eu": 5.44, "Pr": 1.81}, "method": "Learned potentials made this structure. NEP89 quenched the two films, and PET-MAD relaxed them, and then, with every mass set to 25 u, melted the middle of the stack at 5000 K, held it at 3200 K for 4.5 ps, cooled it to 1400 K in 9 ps and then to 100 K, and relaxed it. r²SCAN in VASP at 420 eV (PAW, Γ point, dipole correction) then relaxed it for up to 12 steps, towards 0.12 eV/Å. Atoms tagged 0 stayed where the potentials put them, and those tagged 2 moved as one body. A threshold shift is the vacuum step of a blank, which is the same stack with a layer of HfO₂, less this stack's. The learned potential is poor for open 4f shells, so it melted Y in place of Eu, and only the DFT relaxation tells the two apart. There Eu is trivalent, with its 4f electrons held in the core, so their levels are left out of the gap. The learned potential is poor for open 4f shells, so it melted La in place of Pr, and only the DFT relaxation tells the two apart. There Pr is trivalent, with its 4f electrons held in the core, so their levels are left out of the gap. Our DFT code has no PAW file of Eu, Gd or Yb with 4f in the core, so VASP calculated these cells. The undoped ones are our DFT code's.", "check_against_measurements": "This method missed its check: for six elements, differences between mean shifts were 0.32 V off, where 0.25 was allowed and predicting no change gives 0.44. That supports a large change's direction, and not its size. The other quantities are unchecked. No measured shift was compared for Eu. No measured shift was compared for Pr.", "limits": "There is no silicon channel, gate metal or fixed charge, and the layer was put at the interface by hand. The potentials have no explicit long-range electrostatics. PET-MAD's energies favour large dipoles more than r²SCAN's do, so it probably exaggerates differences between layers. The slab's free faces can set its gap. The melt's height is fixed by an assumed volume for each oxide, which the added thickness mostly repeats.", "note": "This is one small glass. Its step scatters from glass to glass by 0.6 to 1.2 V, depending on the layer, so only the mean of many is a prediction. A state's shares are of its weight inside VASP's PAW spheres, and another division would give other shares.", "caution": "Some of these results are doubtful; see the notes after them.", "zero_of_the_shifts": "The blank only adds HfO₂ to HfO₂, which should shift nothing, yet its vacuum step lies 0.26 ± 0.05 V from that of the stack with no layer, for an unknown cause. So the zero of these shifts is unsure by about that much, and those from the blank were mostly more negative than the measured ones.", "threshold_shift_of_all_cells_V": {"mean": -0.383, "standard_error": 0.066, "cells": 128, "mean_from_the_stack_with_no_layer": -0.118}, "r2SCAN": {"vacuum_step_hafnia_less_silica_eV": -1.18, "slab_gap_eV": 4.13, "highest_filled_state_shares": {"Si": 0.0, "O": 0.89, "Hf": 0.05, "Eu": 0.06, "Pr": 0.0}, "lowest_empty_state_shares": {"Si": 0.0, "O": 0.18, "Hf": 0.81, "Eu": 0.01, "Pr": 0.0}, "threshold_shift_V": -0.36, "largest_force_left_eV_per_angstrom": 0.341, "dopants": {"Eu": {"effective_coordination_number": 5.74, "oxygen_bond_angstrom": 2.339, "share_of_its_oxygens_on_Si": 0.34, "share_of_its_oxygens_on_Hf": 0.76}, "Pr": {"effective_coordination_number": 5.08, "oxygen_bond_angstrom": 2.426, "share_of_its_oxygens_on_Si": 0.6, "share_of_its_oxygens_on_Hf": 0.4}}, "Si_O_Si_bridges": 41, "oxygens_on_one_Si": 14, "O_O_bonds": 0}, "structure_from_the_learned_potentials": {"cell_angstrom": [10.5, 10.5, 30.0], "elements": "Si O Si O O O O Si Si Si O Si Si O O O O O Si O O O Si Si O O Si O O Si Si O Si O O O O O Si O O Si O O O O O Si Si O O O O Si Si O O O O O O Si Si O O O O Si O Si O O O Hf Hf O Hf Hf O Hf Hf O O O O O O O O O Hf Hf Hf O O O O O O O Hf Hf Hf Hf O O O O Hf O O O Hf O O Hf O O O O O Hf O O O O O Hf O O O O Hf O Hf Hf Hf Hf O O O O O Hf Eu O O O O O Eu O O Eu O Pr O Pr Eu O Eu O Eu O", "tags": "11111001000011011001110101010110000100111000010100101100000111001011101122211121121121111122211112121112121211111212221211212212111211111211122111111111111111111111", "positions_angstrom": [[6.066, 6.824, 9.711], [7.215, 1.542, 12.884], [1.283, 3.914, 10.986], [6.84, 9.015, 14.414], [7.034, 0.719, 9.659], [4.228, 0.771, 6.282], [3.615, 0.023, 8.637], [0.844, 6.819, 10.189], [8.544, 1.323, 6.398], [1.654, 8.799, 6.903], [7.317, 7.693, 6.38], [6.32, 3.353, 6.435], [9.081, 3.405, 16.349], [7.041, 3.111, 10.635], [10.498, 6.438, 8.824], [6.258, 3.417, 15.422], [0.734, 5.532, 11.262], [3.289, 8.769, 6.734], [4.272, 9.977, 7.252], [6.539, 7.569, 11.027], [1.432, 0.406, 10.279], [3.665, 9.207, 12.606], [1.027, 1.058, 6.114], [6.292, 2.179, 9.488], [3.034, 5.487, 8.299], [4.736, 2.255, 9.986], [7.544, 6.204, 7.022], [0.284, 8.202, 10.831], [8.376, 9.32, 8.263], [3.993, 2.581, 11.379], [7.073, 4.632, 14.642], [3.107, 3.1, 7.409], [0.102, 6.146, 7.244], [7.594, 2.522, 5.85], [7.888, 10.376, 5.983], [8.256, 8.083, 16.369], [9.104, 5.886, 6.715], [1.35, 9.315, 8.444], [2.683, 10.452, 12.639], [9.473, 10.429, 10.452], [2.458, 7.073, 10.143], [2.081, 4.222, 7.944], [1.308, 1.248, 7.719], [0.946, 4.78, 6.936], [2.177, 1.953, 5.336], [0.457, 2.924, 11.908], [8.712, 1.345, 8.043], [8.352, 8.418, 14.745], [7.343, 9.203, 6.983], [6.665, 4.953, 6.442], [4.921, 5.664, 10.253], [1.139, 9.95, 5.856], [5.107, 3.107, 12.475], [3.728, 6.421, 9.382], [8.544, 0.18, 9.167], [5.803, 9.532, 7.374], [6.145, 2.661, 7.913], [0.892, 7.412, 6.594], [7.179, 6.339, 8.601], [8.521, 4.741, 15.487], [1.327, 3.769, 9.344], [6.782, 2.94, 12.254], [2.012, 0.276, 8.831], [4.918, 3.121, 5.598], [2.89, 3.792, 11.393], [10.025, 1.533, 5.754], [2.472, 0.696, 14.056], [0.393, 9.83, 10.974], [7.46, 4.148, 13.113], [3.613, 2.255, 6.108], [4.798, 7.546, 8.862], [9.04, 7.316, 13.829], [2.055, 9.661, 22.815], [9.061, 7.99, 23.946], [0.322, 5.553, 22.337], [0.398, 6.459, 20.393], [9.131, 2.631, 21.764], [10.259, 9.079, 16.706], [9.07, 4.564, 22.843], [3.961, 5.382, 18.272], [5.49, 7.784, 20.076], [7.311, 6.745, 24.074], [2.388, 7.088, 18.17], [7.218, 1.134, 21.556], [5.559, 1.598, 23.52], [0.308, 1.196, 21.612], [4.226, 8.909, 15.914], [10.183, 7.931, 18.359], [3.674, 5.793, 16.343], [5.863, 4.581, 18.268], [3.802, 0.262, 23.353], [7.303, 0.262, 23.364], [5.558, 7.998, 23.939], [5.13, 7.165, 18.245], [3.822, 3.603, 21.277], [1.963, 2.07, 15.922], [0.004, 3.679, 17.102], [3.813, 9.184, 24.656], [3.756, 8.722, 20.658], [9.061, 1.594, 23.536], [2.678, 7.536, 15.967], [3.242, 0.316, 15.889], [3.498, 0.066, 19.718], [3.821, 5.557, 22.336], [8.924, 5.597, 18.775], [2.06, 1.598, 23.518], [7.284, 8.472, 19.224], [2.05, 7.091, 22.139], [7.536, 4.283, 19.176], [3.906, 1.085, 21.446], [7.362, 3.693, 21.177], [0.636, 6.967, 15.951], [2.035, 2.702, 21.719], [5.572, 4.57, 22.833], [7.144, 6.174, 20.404], [0.3, 0.26, 23.363], [5.552, 7.09, 22.133], [3.811, 6.743, 24.076], [1.028, 10.084, 12.452], [0.307, 9.18, 24.664], [1.871, 1.826, 19.717], [0.07, 0.462, 19.64], [7.3, 9.183, 24.664], [5.293, 9.83, 19.135], [2.07, 4.568, 22.834], [0.312, 6.739, 24.082], [5.927, 2.188, 19.412], [7.326, 5.554, 22.335], [3.822, 6.174, 20.314], [9.292, 9.593, 20.206], [9.258, 9.813, 14.932], [5.56, 9.663, 22.804], [5.788, 2.421, 17.26], [9.076, 1.97, 19.807], [2.03, 2.681, 17.803], [8.95, 7.512, 19.921], [5.572, 2.609, 21.657], [2.057, 7.993, 23.944], [1.673, 9.377, 16.153], [5.012, 1.232, 15.687], [0.318, 3.702, 21.292], [9.064, 7.087, 22.138], [9.055, 9.657, 22.818], [2.108, 7.637, 20.092], [0.653, 2.202, 14.028], [9.204, 2.215, 15.243], [1.662, 9.604, 19.706], [10.251, 0.288, 17.69], [3.284, 1.208, 11.793], [6.925, 0.536, 17.204], [0.497, 6.173, 13.867], [5.995, 5.83, 14.459], [7.917, 3.105, 17.488], [6.177, 8.772, 17.072], [2.67, 6.779, 14.106], [3.71, 4.25, 14.72], [3.254, 0.832, 17.857], [5.318, 7.689, 12.996], [0.406, 5.798, 17.899], [3.911, 3.359, 17.29], [7.368, 0.356, 19.426], [2.095, 4.513, 18.618], [7.386, 0.819, 14.857], [1.389, 4.226, 14.255]]}, "structure_after_r2SCAN": {"cell_angstrom": [10.5, 10.5, 30.0], "elements": "Si O Si O O O O Si Si Si O Si Si O O O O O Si O O O Si Si O O Si O O Si Si O Si O O O O O Si O O Si O O O O O Si Si O O O O Si Si O O O O O O Si Si O O O O Si O Si O O O Hf Hf O Hf Hf O Hf Hf O O O O O O O O O Hf Hf Hf O O O O O O O Hf Hf Hf Hf O O O O Hf O O O Hf O O Hf O O O O O Hf O O O O O Hf O O O O Hf O Hf Hf Hf Hf O O O O O Hf Eu O O O O O Eu O O Eu O Pr O Pr Eu O Eu O Eu O", "tags": "11111001000011011001110101010110000100111000010100101100000111001011101122211121121121111122211112121112121211111212221211212212111211111211122111111111111111111111", "positions_angstrom": [[6.07, 6.842, 9.702], [7.166, 1.706, 12.734], [1.292, 3.994, 10.94], [7.057, 9.191, 14.277], [7.054, 0.756, 9.682], [4.228, 0.771, 6.282], [3.615, 0.023, 8.637], [0.858, 6.877, 10.155], [8.544, 1.323, 6.398], [1.654, 8.799, 6.903], [7.317, 7.693, 6.38], [6.32, 3.353, 6.435], [9.19, 3.598, 16.278], [7.057, 3.251, 10.528], [10.498, 6.438, 8.824], [6.37, 3.684, 15.35], [0.766, 5.602, 11.224], [3.289, 8.769, 6.734], [4.272, 9.977, 7.252], [6.538, 7.622, 10.999], [1.495, 0.414, 10.301], [3.746, 9.44, 12.376], [1.027, 1.058, 6.114], [6.303, 2.212, 9.488], [3.034, 5.487, 8.299], [4.759, 2.26, 10.035], [7.544, 6.204, 7.022], [0.326, 8.249, 10.843], [8.376, 9.32, 8.263], [3.999, 2.769, 11.364], [7.225, 4.845, 14.538], [3.107, 3.1, 7.409], [0.102, 6.146, 7.244], [7.594, 2.522, 5.85], [7.888, 10.376, 5.983], [8.491, 8.24, 16.205], [9.104, 5.886, 6.715], [1.35, 9.315, 8.444], [2.705, 10.603, 12.598], [9.508, 10.455, 10.43], [2.47, 7.128, 10.084], [2.081, 4.222, 7.944], [1.308, 1.248, 7.719], [0.946, 4.78, 6.936], [2.177, 1.953, 5.336], [0.482, 3.024, 11.885], [8.712, 1.345, 8.043], [8.594, 8.618, 14.588], [7.343, 9.203, 6.983], [6.665, 4.953, 6.442], [4.942, 5.673, 10.219], [1.139, 9.95, 5.856], [5.137, 3.375, 12.404], [3.743, 6.434, 9.36], [8.544, 0.18, 9.167], [5.803, 9.532, 7.374], [6.145, 2.661, 7.913], [0.892, 7.412, 6.594], [7.179, 6.339, 8.601], [8.658, 4.937, 15.389], [1.293, 3.77, 9.314], [6.807, 3.137, 12.152], [2.012, 0.276, 8.831], [4.918, 3.121, 5.598], [2.916, 3.985, 11.265], [10.025, 1.533, 5.754], [2.536, 0.669, 14.095], [0.416, 9.877, 11.001], [7.552, 4.302, 13.013], [3.613, 2.255, 6.108], [4.811, 7.553, 8.829], [9.294, 7.539, 13.659], [2.238, 9.907, 22.681], [9.244, 8.236, 23.811], [0.505, 5.799, 22.203], [0.589, 6.695, 20.264], [9.315, 2.878, 21.638], [10.42, 9.294, 16.618], [9.254, 4.81, 22.708], [4.119, 5.67, 18.156], [5.7, 8.062, 19.988], [7.495, 6.991, 23.939], [2.59, 7.335, 18.057], [7.417, 1.393, 21.435], [5.742, 1.844, 23.385], [0.517, 1.43, 21.487], [4.413, 9.168, 15.769], [10.331, 8.131, 18.229], [3.969, 6.165, 16.251], [5.95, 4.781, 18.168], [3.985, 0.508, 23.218], [7.486, 0.508, 23.23], [5.742, 8.244, 23.805], [5.323, 7.407, 18.191], [4.004, 3.838, 21.178], [1.952, 2.024, 16.029], [0.137, 3.866, 16.98], [3.997, 9.43, 24.521], [3.928, 8.971, 20.547], [9.245, 1.84, 23.401], [2.869, 7.805, 15.903], [3.419, 0.531, 15.866], [3.737, 0.311, 19.616], [4.005, 5.802, 22.201], [9.05, 5.798, 18.666], [2.244, 1.844, 23.383], [7.519, 8.712, 19.103], [2.233, 7.337, 22.004], [7.639, 4.515, 19.053], [4.076, 1.323, 21.324], [7.546, 3.942, 21.053], [0.872, 7.235, 15.798], [2.218, 2.949, 21.607], [5.755, 4.816, 22.698], [7.301, 6.419, 20.285], [0.484, 0.506, 23.228], [5.735, 7.336, 21.999], [3.994, 6.989, 23.942], [1.055, 10.166, 12.469], [0.49, 9.426, 24.53], [2.066, 2.033, 19.56], [0.28, 0.649, 19.547], [7.484, 9.429, 24.53], [5.526, 10.043, 19.113], [2.254, 4.814, 22.7], [0.495, 6.985, 23.948], [6.089, 2.458, 19.326], [7.51, 5.8, 22.201], [3.979, 6.427, 20.204], [9.608, 9.733, 20.181], [9.484, 10.016, 14.821], [5.744, 9.909, 22.669], [5.794, 2.618, 17.148], [9.322, 2.202, 19.723], [2.261, 2.935, 17.725], [9.151, 7.73, 19.821], [5.766, 2.851, 21.522], [2.241, 8.239, 23.81], [1.89, 9.616, 16.344], [5.074, 1.559, 15.438], [0.51, 3.937, 21.192], [9.247, 7.333, 22.003], [9.238, 9.903, 22.684], [2.303, 7.89, 19.97], [0.802, 2.349, 14.034], [9.288, 2.41, 15.167], [1.907, 9.863, 19.478], [10.07, 0.397, 17.702], [3.167, 1.52, 11.919], [6.906, 0.772, 17.047], [0.774, 6.38, 13.704], [6.172, 6.068, 14.33], [8.024, 3.297, 17.411], [6.402, 8.912, 16.928], [2.984, 7.027, 14.005], [4.02, 4.602, 14.617], [3.814, 1.277, 17.794], [5.434, 8.014, 12.984], [0.55, 6.003, 17.754], [4.003, 3.705, 16.983], [7.64, 0.623, 19.226], [2.289, 4.76, 18.518], [7.476, 1.022, 14.736], [1.682, 4.389, 14.229]]}, "notes_on_the_results": {"known_limit": "Where our DFT code holds a lanthanide's 4f shell in the core, it uses pslibrary's PAW files with an added f projector. That projector was set by agreement with VASP, so a repeat in VASP isn't wholly independent. "}, "run_times": ["melt and quench of 2 cells with the learned potential PET-MAD, 64 runs (164 atoms): 2,054 to 5,279 s each on 4 vCPUs (AMD EPYC, Intel Xeon).", "r²SCAN relaxation in VASP, 128 runs (164 atoms): 1,186 to 5,922 s each on 16 vCPUs (AMD EPYC, Intel Xeon).", "HSE06 single point in VASP, 4 runs (164 atoms): 1,214 to 2,394 s each on 16 vCPUs (AMD EPYC)."]}